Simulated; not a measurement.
{"formula": "RbGeON", "space_group": "Pca2_1", "property": "Bader charges", "method": {"name": "r²SCAN, with Bader's analysis of the density", "program": "our DFT code", "known_error": "In our tests on over 100 crystals, our DFT code's and VASP's mean charges of an element differed by 0.01 e in the median, and by about 0.3 e at most, in perchlorates, where our DFT code's match a calculation with all the electrons."}, "notes": ["A Bader charge is not an oxidation state: in a salt it's usually smaller, and in an alloy it also counts how the atoms share the space.", "Our own script averages the atoms' charges, and gives any maximum of the density on a bond between two like atoms of a non-metal or metalloid to those atoms.", "The remaining notes are on the crystal's structure and ground state.", "One of its competing phases is an azide, and r²SCAN makes azides too stable beside N₂. So an azide can seem stable though the real one would release energy by giving off N₂.", "The gap in r²SCAN is typically 20 to 30% too narrow, by our tests."], "values": {"mean_charges_e": {"Rb": 0.84, "Ge": 2.2, "O": -1.37, "N": -1.67}, "mean_basin_volumes_Å3": {"Rb": 24.0, "Ge": 8.7, "O": 16.9, "N": 15.2}}, "structure": {"cell": {"a": 5.851, "b": 8.343, "c": 5.311}, "sites": [["Rb", "4a", 0.0499, 0.1411, 0], ["Ge", "4a", 0.0966, 0.588, 0.0226], ["O", "4a", 0.0489, 0.7927, 0.9984], ["N", "4a", 0.1317, 0.5287, 0.3611]], "relaxed_in": "r²SCAN", "starting_structure": "a guess, made by putting other elements into another crystal's structure, and relaxing or resizing it with learned potentials"}, "ground_state": {"method": "r²SCAN", "program": "our DFT code", "energy_above_hull_meV_per_atom": 0, "magnetic_order": "none"}, "run_times": {"this_property": ["Our DFT code, r²SCAN single point with Bader charges (16 atoms, 150 k-points): 47 s on 4 vCPUs (Intel Xeon)."]}}